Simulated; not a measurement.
{"formula": "RbCuSbCl5", "space_group": "C2/c", "property": "orbital make-up of the electronic states", "method": {"name": "r²SCAN+rVV10, with Löwdin's projections of the states", "program": "our DFT code", "known_error": "In our tests on 61 crystals, our DFT code and VASP agreed within 0.05 eV on a centre and 1 point on a share nine times in ten, but another choice of orbitals often changes a share by 10 to 60% of itself, and typically moves a centre by 0.1 eV, or by 0.3 for an early metal's d and 0.7 for a metal's p."}, "notes": ["Our DFT code projects the states on free atoms' orbitals, made orthogonal by Löwdin's method, and our own script averages over energy, so counts and shares are approximate.", "A shell's centre is the mean energy of the middle 80% of its filled states, over all its element's atoms, and its marks are the means around their 10% and 90% points. Its count includes its share of the bonds, so a formally empty shell has one too.", "Energies are from the valence-band top, and states are counted down to −12 eV, or −17 for Rb 4p, Sb 5s, Sb 5p and Cl 3p. A shell may have gaps between its marks, so its centre is a mean and needn't be a level. Weight in a distant band can pull a mark far out, and the centre too.", "The shares of the highest filled and the lowest empty state are means over any states that are degenerate with them. Those within 0.3 eV can differ, since a flatter band nearby can outweigh that state.", "The rest of the states lies in shells that aren't named, such as most elements' outer s, or in no orbital, as between the atoms. Most metals' empty p shells aren't projected on, so their neighbours' counts and shares take in part of that weight.", "These states are calculated without spin–orbit coupling, which would split Rb 4p and Sb 5p.", "The remaining notes are on the crystal's structure and ground state.", "r²SCAN binds monovalent Cu in halides too weakly against divalent Cu and the metal, by 0.3 to 0.5 eV for each Cu atom in our tests against measurement. So it makes the real CuCl, CuBr and CuI unstable, and halides with less Cu too stable.", "r²SCAN+rVV10 puts Cu's and Ag's filled d levels too high, so such a compound's gap is typically 1 to 2 eV too narrow, and can close.", "With spin–orbit coupling a gap in r²SCAN+rVV10 is usually too narrow, so it needn't be nearer the real one than the gap without."], "values": {"filled_shells": {"Rb 4p": {"electrons_per_atom": 6.0, "centre_eV": -10.62, "lower_mark_eV": -10.6, "upper_mark_eV": -10.6}, "Cu 3d": {"electrons_per_atom": 9.8, "centre_eV": -0.64, "lower_mark_eV": -2.9, "upper_mark_eV": -0.2}, "Sb 5s": {"electrons_per_atom": 2.0, "centre_eV": -8.47, "lower_mark_eV": -13.1, "upper_mark_eV": -1.8}, "Sb 5p": {"electrons_per_atom": 2.0, "centre_eV": null, "lower_mark_eV": null, "upper_mark_eV": -2.8}, "Cl 3p": {"electrons_per_atom": 5.5, "centre_eV": -3.8, "lower_mark_eV": -5.6, "upper_mark_eV": -2.3}}, "shares_within_0.3_eV_of_the_valence_band_top_percent": {"Cu 3d": 76, "Cl 3p": 20, "Sb 5s": 1, "Sb 5p": 1, "the rest": 2}, "shares_within_0.3_eV_of_the_conduction_band_bottom_percent": {"Sb 5p": 66, "Cl 3p": 15, "Cu 3d": 2, "the rest": 17}, "shares_of_the_highest_filled_state_percent": {"Cu 3d": 71, "Cl 3p": 25, "Sb 5s": 3, "the rest": 2}, "shares_of_the_lowest_empty_state_percent": {"Sb 5p": 68, "Cl 3p": 11, "Cu 3d": 1, "the rest": 21}}, "structure": {"cell": {"a": 8.622, "b": 11.656, "c": 9.786, "beta": 111.67}, "sites": [["Rb", "4e", 0, 0.358, 0.25], ["Cu", "4e", 0, 0.6925, 0.25], ["Sb", "4a", 0, 0, 0], ["Cl", "4e", 0, 0.0828, 0.25], ["Cl", "8f", 0.1118, 0.208, 0.608], ["Cl", "8f", 0.1889, 0.4206, 0.9345]], "relaxed_in": "r²SCAN+rVV10", "starting_structure": "a calculated one from the Alexandria database"}, "ground_state": {"method": "r²SCAN+rVV10", "program": "our DFT code", "energy_above_hull_meV_per_atom": 56, "magnetic_order": "none"}, "notes_on_the_results": {"notes": ["Part of Sb 5p lies far down, among the s bands, which pull its lower mark down to −16.1 eV, and can pull its centre too, which comes out at −6.55 eV, so neither is given as a value.", "The highest energy at which Rb 4p holds most of the states is −10.54 eV, and the next band begins 0.10 eV above that."]}, "run_times": {"this_property": ["Our DFT code, r²SCAN+rVV10 single point with density of states (16 atoms, 48 k-points, 486-point k-mesh for the density of states): 59 s on 16 vCPUs (Intel Xeon)."]}}